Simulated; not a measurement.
{"material": "amorphous Si₆₅N₁₈C₁₇ at 2.502 g/cm³", "family": "covalent amorphous films", "design": {"base": "Si", "second": "N", "second_percent": 18, "third": "C", "third_percent": 17, "fourth": null, "fourth_percent": 0, "packing": 97}, "nominal_atomic_percent": {"C": 17.0, "N": 18.0, "Si": 65.0}, "method": "One cell of this glass, which learned potentials quenched from the melt and DFT then relaxed. One cell's values scatter about the glass's. Springs hindered gas molecules from forming while it was hot, and where there is Si they also hinder any O from bonding to C or H. The density is an input. So fast a quench leaves far more dangling bonds than a real film has, and the composition may really crystallise or unmix. VASP then calculated the cells in r²SCAN+rVV10 at one k-point, without spin. A cell counts as relaxed if no force is over 0.15 eV/Å. A learned potential proposes how the ions follow a strain or a field, and directions in which it slides are pinned. That can leave one cell's modulus a fifth too high. The moduli are Voigt's averages, an upper bound. Neighbours are counted within 0.4 Å of the sum of their covalent radii but not across four-membered rings, and their means are over the atoms other than hydrogen. The mean bond length averages each kind of bond's median, and leaves out bonds to hydrogen. The formation energy is from the elements' crystals and molecules, whose runs had their own cutoff and k-meshes, with no correction. The electrons' responses are plain r²SCAN's. The spectrum is of independent electrons on a finer mesh, with the empty bands raised by HSE06's shift. The index is at 633 nm, from ε∞ in a finite field, with that spectrum's dispersion. A defect's absorption can pull a cell's index below √ε∞.", "check_against_measurements": {"summary": "Against measurements on deposited films, at their measured densities, this method's mean error, and its root-mean-square error in a change, were: Young's modulus 15% high and 31% (9 cases, and 4 with no value); index 31% high and 76% (10 cases, and 7 with no value); dielectric constant κ 4% low and 23% (13 cases, and 1 with no value). Over amorphous materials of all sorts, they were 1% high and 2% for 50 bond lengths, and 1% high and 13% for 53 coordination numbers. The index did no better than predicting no change. No formation energy or thermal conductivity was compared.", "properties": {"Young's modulus": {"bar": "missed, with an error in a change of 31%, against a bar of 22% and 143% for predicting no change", "least_change_taken_as_resolved": "37%"}, "dielectric constant κ": {"bar": "missed, with an error in a change of 23%, against a bar of 15% and 40% for predicting no change", "least_change_taken_as_resolved": "27%"}, "mean bond length": {"bar": "missed, with an error in a change of 2.7% among films, against a bar of 2% and 22% for predicting no change", "least_change_taken_as_resolved": "4%"}, "mean coordination number": {"bar": "missed, with an error in a change of 13% (15% among films), against a bar of 10% and 69% for predicting no change", "least_change_taken_as_resolved": "17%"}}, "failed": {"refractive index": "an error in a change of 76%, against a bar of 3.5% and 18% for predicting no change"}}, "atoms_in_the_cell": {"C": 17, "N": 18, "Si": 65}, "density_g_per_cm3": 2.502, "youngs_modulus_gpa": 164.061, "mean_coordination": 3.76, "mean_bond_length_angstrom": 2.053, "formation_energy_ev_per_atom": -0.105, "pressure_gpa": -7.129, "bulk_modulus_gpa": 85.59, "shear_modulus_gpa": 69.486, "hse06_gap_between_levels_at_gamma_ev": 0.126, "failures": ["It gave no response to a field. Its gap in r²SCAN is under 0.25 eV, which is too narrow for a finite field."], "structure_from_the_learned_potential": {"cubic_cell_side_angstrom": 11.484, "positions_angstrom": {"C": [[5.197, 7.312, 6.491], [1.972, 0.671, 4.377], [10.296, 1.091, 4.801], [10.838, 11.153, 7.559], [2.485, 8.061, 6.845], [3.072, 3.14, 8.747], [1.156, 8.166, 2.485], [4.105, 8.19, 1.745], [7.161, 0.573, 6.117], [11.261, 11.113, 2.303], [8.563, 10.732, 0.597], [11.127, 2.774, 9.279], [5.069, 0.047, 3.829], [6.506, 8.667, 3.717], [7.501, 7.754, 1.335], [5.942, 10.467, 1.274], [6.539, 1.935, 1.684]], "N": [[9.684, 8.832, 2.955], [4.744, 0.638, 9.17], [2.937, 9.449, 4.317], [8.09, 11.158, 3.312], [1.13, 1.866, 6.868], [1.836, 0.59, 9.213], [8.994, 10.102, 5.673], [5.327, 2.561, 4.521], [6.095, 2.673, 7.851], [3.323, 1.604, 11.26], [2.842, 10.857, 1.852], [2.037, 10.731, 6.823], [3.249, 6.675, 4.281], [3.488, 2.107, 2.449], [3.619, 10.199, 10.81], [0.202, 9.662, 4.995], [4.041, 1.24, 6.525], [1.082, 9.411, 9.236]], "Si": [[1.064, 10.835, 8.27], [4.509, 1.935, 8.078], [6.823, 5.242, 10.061], [6.008, 4.43, 7.935], [9.138, 11.024, 8.471], [3.974, 3.512, 5.181], [6.086, 8.7, 5.581], [0.198, 11.473, 4.092], [2.616, 1.187, 1.276], [10.978, 4.407, 10.253], [9.872, 2.857, 3.825], [0.025, 6.518, 9.172], [5.824, 7.522, 2.274], [6.427, 10.471, 3.095], [1.129, 4.432, 0.557], [9.754, 11.056, 10.675], [2.891, 8.057, 3.243], [7.243, 9.365, 0.411], [9.683, 4.382, 5.6], [4.285, 8.816, 7.315], [8.2, 7.899, 3.14], [9.659, 2.844, 7.795], [7.635, 3.353, 1.947], [8.631, 0.129, 4.892], [3.506, 7.139, 0.233], [6.793, 6.364, 6.776], [10.113, 7.568, 7.572], [7.602, 10.224, 6.75], [3.684, 4.53, 7.39], [5.178, 1.79, 2.926], [9.394, 10.482, 2.271], [0.377, 3.225, 2.55], [6.901, 0.489, 0.591], [10.908, 1.336, 6.607], [3.472, 6.674, 6.091], [2.361, 0.821, 6.182], [1.919, 7.957, 8.667], [0.26, 1.269, 1.297], [1.391, 2.208, 8.578], [8.488, 6.688, 0.102], [3.22, 3.343, 10.757], [5.441, 1.034, 5.398], [7.507, 1.512, 7.794], [2.324, 2.496, 3.736], [1.917, 9.416, 5.736], [4.836, 5.087, 11.471], [8.7, 4.264, 11.335], [7.827, 7.354, 8.749], [4.053, 5.24, 3.718], [1.175, 6.864, 0.965], [10.768, 7.473, 11.167], [10.463, 6.601, 5.468], [10.466, 9.698, 6.447], [1.072, 9.909, 1.524], [4.042, 8.686, 9.904], [3.276, 11.006, 3.637], [0.163, 9.582, 10.762], [11.16, 8.311, 3.763], [3.341, 0.312, 10.095], [5.776, 5.134, 2.195], [10.405, 1.822, 10.82], [6.479, 9.14, 9.674], [6.393, 0.179, 9.612], [8.195, 6.133, 4.843], [4.182, 9.953, 0.983]]}}, "structure_relaxed_by_dft": {"cubic_cell_side_angstrom": 11.484, "positions_angstrom": {"C": [[5.127, 7.333, 6.479], [1.965, 0.664, 4.377], [10.303, 1.103, 4.806], [10.855, 11.158, 7.545], [2.408, 8.04, 6.834], [3.095, 3.149, 8.744], [1.155, 8.164, 2.486], [4.108, 8.166, 1.767], [7.157, 0.562, 6.114], [11.26, 11.126, 2.293], [8.567, 10.732, 0.584], [11.15, 2.806, 9.285], [5.062, 0.043, 3.825], [6.504, 8.682, 3.781], [7.52, 7.737, 1.423], [5.949, 10.425, 1.283], [6.499, 1.906, 1.646]], "N": [[9.684, 8.851, 2.977], [4.713, 0.604, 9.157], [2.932, 9.446, 4.325], [8.096, 11.168, 3.308], [1.144, 1.872, 6.872], [1.831, 0.591, 9.217], [8.982, 10.094, 5.668], [5.342, 2.561, 4.517], [6.11, 2.64, 7.885], [3.331, 1.61, 11.259], [2.839, 10.859, 1.849], [2.03, 10.732, 6.821], [3.231, 6.657, 4.282], [3.479, 2.1, 2.459], [3.623, 10.193, 10.82], [0.196, 9.679, 4.99], [4.049, 1.235, 6.516], [1.084, 9.418, 9.251]], "Si": [[1.063, 10.839, 8.273], [4.517, 1.92, 8.075], [7.043, 5.302, 10.033], [6.087, 4.39, 7.93], [9.145, 11.147, 8.43], [4.002, 3.518, 5.177], [5.986, 8.78, 5.623], [0.191, 0.002, 4.091], [2.612, 1.192, 1.271], [11.036, 4.456, 10.226], [9.862, 2.848, 3.793], [11.476, 6.532, 9.15], [5.829, 7.529, 2.334], [6.433, 10.475, 3.102], [1.157, 4.448, 0.591], [9.759, 11.059, 10.658], [2.885, 8.053, 3.25], [7.272, 9.325, 0.436], [9.743, 4.406, 5.582], [4.213, 8.848, 7.347], [8.199, 7.924, 3.221], [9.673, 2.892, 7.806], [7.582, 3.337, 1.902], [8.629, 0.134, 4.897], [3.527, 7.172, 0.195], [6.706, 6.342, 6.679], [10.066, 7.582, 7.557], [7.597, 10.226, 6.774], [3.717, 4.519, 7.39], [5.172, 1.777, 2.92], [9.395, 10.496, 2.261], [0.408, 3.224, 2.573], [6.879, 0.444, 0.567], [10.924, 1.353, 6.604], [3.421, 6.659, 6.098], [2.37, 0.821, 6.183], [1.893, 7.935, 8.666], [0.25, 1.288, 1.285], [1.403, 2.216, 8.582], [8.539, 6.593, 0.295], [3.276, 3.349, 10.744], [5.451, 1.028, 5.394], [7.516, 1.428, 7.844], [2.324, 2.475, 3.764], [1.905, 9.416, 5.736], [4.929, 5.15, 11.411], [8.794, 4.145, 11.336], [7.747, 7.346, 8.586], [3.973, 5.216, 3.656], [1.171, 6.875, 0.958], [10.735, 7.475, 11.168], [10.476, 6.629, 5.434], [10.454, 9.71, 6.438], [1.079, 9.918, 1.528], [4.043, 8.683, 9.892], [3.278, 11.007, 3.644], [0.155, 9.596, 10.762], [11.163, 8.326, 3.768], [3.326, 0.298, 10.101], [5.762, 5.135, 2.168], [10.322, 1.874, 10.824], [6.49, 9.088, 9.705], [6.352, 0.13, 9.604], [8.197, 6.11, 4.82], [4.187, 9.931, 0.988]]}}, "run_times": ["melt and quenches on learned NEPs in LAMMPS, and an anneal on PET-MAD-S 1.6, 6 runs (100 atoms): 5,237 to 6,301 s each on 4 vCPUs (AMD EPYC).", "r²SCAN+rVV10 relaxation in VASP, 6 runs (100 atoms): 277 to 745 s each on 16 vCPUs (AMD EPYC, Intel Xeon).", "r²SCAN response to a field in VASP (100 atoms): 2,091 s on 16 vCPUs (AMD EPYC).", "r²SCAN+rVV10 force constants in VASP (100 atoms): 620 s on 16 vCPUs (AMD EPYC).", "r²SCAN+rVV10 elastic constants in VASP, 6 runs (100 atoms): 648 to 951 s each on 16 vCPUs (AMD EPYC, Intel Xeon).", "HSE06 levels in VASP, 4 runs (100 atoms): 100 to 132 s each on 16 vCPUs (Intel Xeon).", "r²SCAN optical spectrum in VASP, 4 runs (100 atoms): 349 to 559 s each on 16 vCPUs (AMD EPYC, Intel Xeon).", "r²SCAN response to a field in VASP, with no result, 3 runs: 42 to 74 s each on 16 vCPUs (AMD EPYC, Intel Xeon)."]}